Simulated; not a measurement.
{"formula": "TiPd3Be2", "space_group": "P4/mmm", "property": "electric field gradients and quadrupole couplings", "method": {"name": "r²SCAN", "program": "our DFT code", "known_error": "In our tests on 74 crystals, none a known magnet or with a U, 83 quadrupole couplings lay typically 10% from the measured ones, but small ones can be far off, and in four salts with nearly degenerate d orbitals Fe's Mössbauer splittings were mostly 1.6 to 3 times too large."}, "notes": ["The gradients are for atoms at rest. Vzz is the tensor's principal value of largest size. A coupling is the size of eQVzz/h, for the isotope's tabulated quadrupole moment Q (Stone, IAEA, INDC(NDS)-0833, 2021). A site's number counts its element's sites in the structure's order.", "The gradients are those of the magnetic state, whose order, uneven filling of the orbitals or slight distortion can give a site a gradient or an asymmetry that the structure's symmetry forbids. Where it makes a site's atoms differ, the largest is given. An NQR line leaves out the hyperfine field of that order, which would split it.", "The remaining notes are on the crystal's structure and ground state.", "r²SCAN can give a metal moments that are too large, or that the real one lacks, and can choose the wrong order."], "caution": "Some of these results are doubtful; see the notes after them.", "values": {"sites": {"Ti": {"Vzz_1e21_V_per_m2": -0.57, "asymmetry": 0.0, "Vzz_axis": "along c", "isotope": "49Ti", "quadrupole_coupling_size_MHz": 3.42, "highest_NQR_line_MHz": 0.734}, "Pd1": {"Vzz_1e21_V_per_m2": -2.7, "asymmetry": 0.0, "isotope": "105Pd", "quadrupole_coupling_size_MHz": 43.2, "highest_NQR_line_MHz": 12.9}, "Pd2": {"Vzz_1e21_V_per_m2": -1.72, "asymmetry": 0.0, "isotope": "105Pd", "quadrupole_coupling_size_MHz": 27.5, "highest_NQR_line_MHz": 8.24}, "Be": {"Vzz_1e21_V_per_m2": -0.01}}}, "structure": {"cell": {"a": 2.786, "c": 9.674}, "sites": [["Ti", "1a", 0, 0, 0], ["Pd", "1d", 0.5, 0.5, 0.5], ["Pd", "2h", 0.5, 0.5, 0.2048], ["Be", "2g", 0, 0, 0.3493]], "relaxed_in": "r²SCAN", "starting_structure": "a calculated one from the Open Quantum Materials Database"}, "ground_state": {"method": "r²SCAN", "program": "our DFT code", "energy_above_hull_meV_per_atom": 0, "magnetic_order": "antiferromagnetic", "kind_of_order_is_decided_in_this_method": false}, "notes_on_the_results": {"notes": ["The gradient at Pd1 and Pd2 is what is left of large parts that cancel. In our repeats of gradients over 0.3 × 10²¹ V/m² that passed our other checks, our DFT code's and VASP's sizes differed by over a quarter at 3 of 36 sites of Pd and 12 of 55 of Pt.", "At Pd1, Pd2 and Be, a coarser mesh of k-points may change the gradient by up to a quarter, or by 0.04 × 10²¹ V/m² where it is small.", "At Be the asymmetry comes out as 0.00, and 9Be's coupling and highest NQR line as 0.0098 and 0.0049 MHz. Only Vzz is given as a value, and it shows only that the gradient is near zero, since in a metal so small a one may be mostly the k-mesh's noise.", "The remaining notes are on the crystal's structure and ground state.", "The magnetic order is undecided, since the lowest states are too close to rank with confidence."]}, "run_times": {"this_property": ["Our DFT code, r²SCAN single point with electric field gradients, 2 runs (12 atoms, spin-polarised): 22 s (676 k-points) and 40 s (1,296 k-points) on 16 vCPUs (Intel Xeon)."]}}